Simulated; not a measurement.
{"material": "amorphous Si₉₅Sr₅ oxynitride with 93% N", "family": "silicate glasses and oxynitrides", "design": {"base": "Si", "second": "Sr", "second_percent": 5, "third": null, "third_percent": 0, "fourth": null, "fourth_percent": 0, "nitrogen": 93}, "nominal_atomic_percent": {"N": 53.1, "O": 4.0, "Si": 40.75, "Sr": 2.14}, "method": "One cell of this glass, which learned potentials quenched from the melt and DFT then relaxed. One cell's values scatter about the glass's. Springs kept the hot anions from pairing. So fast a quench leaves more disorder than a real glass has, and the composition may really crystallise or unmix. VASP then calculated the cells in r²SCAN+rVV10 at one k-point, without spin. A learned potential proposes how the ions follow a strain or a field, and directions in which it slides are pinned. That can leave one cell's modulus a fifth too high. The moduli are Voigt's averages, an upper bound. Neighbours are counted within 1.32 times the cation's usual distance to its three nearest anions, and their means are over the cations. The mean bond length averages each kind of bond's median. The formation energy is from the elements' crystals and molecules, with no correction. The electrons' responses are plain r²SCAN's. The spectrum is of independent electrons on a finer mesh, with the empty bands raised by HSE06's shift. Tauc's line is fitted where α is 30,000 to 200,000 per cm, and no gap is given where it ends well below the cells' lowest transitions. The index is at 633 nm, from ε∞ in a finite field, with that spectrum's dispersion.", "check_against_measurements": {"summary": "Against measurements on dense films and bulk glasses of oxides and oxynitrides, this method's mean error, and its root-mean-square error in a change, were: density 1% low and 5% (45 cases); Young's modulus 18% low and 21% (29 cases); index 1% high and 3% (34 cases); dielectric constant κ 3% low and 37% (76 cases); Tauc gap 13% low and 23% (31 cases, and 1 with no value). Over amorphous materials of all sorts, they were 1% high and 2% for 50 bond lengths, and 1% high and 13% for 53 coordination numbers. No formation energy or thermal conductivity was compared.", "properties": {"density": {"bar": "met", "least_change_taken_as_resolved": "12%"}, "Young's modulus": {"bar": "missed, with an error in a change of 21% (23% among films), against a bar of 11% and 64% for predicting no change", "least_change_taken_as_resolved": "26%"}, "refractive index": {"bar": "missed, with an error in a change of 4.1% among films, against a bar of 3.5% and 19% for predicting no change", "least_change_taken_as_resolved": "7%"}, "dielectric constant κ": {"bar": "missed, with an error in a change of 37% (45% among films), against a bar of 15% and 90% for predicting no change", "least_change_taken_as_resolved": "45%"}, "Tauc gap": {"bar": "missed, with an error in a change of 23%, against a bar of 9% and 39% for predicting no change", "least_change_taken_as_resolved": "26%"}, "mean bond length": {"bar": "missed, with an error in a change of 2.7% among films, against a bar of 2% and 22% for predicting no change", "least_change_taken_as_resolved": "4%"}, "mean coordination number": {"bar": "missed, with an error in a change of 13% (15% among films), against a bar of 10% and 69% for predicting no change", "least_change_taken_as_resolved": "17%"}}}, "atoms_in_the_cell": {"N": 52, "O": 4, "Si": 40, "Sr": 2}, "density_g_per_cm3": 3.156, "youngs_modulus_gpa": 239.102, "mean_coordination": 4.214, "mean_bond_length_angstrom": 1.823, "formation_energy_ev_per_atom": -1.206, "static_dielectric_constant": 8.958, "refractive_index": 2.029, "tauc_gap_ev": 4.284, "bulk_modulus_gpa": 156.609, "shear_modulus_gpa": 95.983, "electronic_dielectric_constant": 3.994, "hse06_gap_between_levels_at_gamma_ev": 3.945, "failures": [], "structure_from_the_learned_potential": {"cubic_cell_side_angstrom": 10.321, "positions_angstrom": {"N": [[8.242, 8.64, 1.905], [4.695, 0.843, 8.252], [8.46, 3.473, 6.668], [3.228, 9.979, 2.811], [8.371, 5.656, 1.035], [5.245, 8.252, 2.154], [2.072, 6.001, 5.086], [0.978, 6.28, 0.73], [7.801, 0.888, 7.586], [0.217, 9.908, 3.39], [3.703, 3.406, 0.663], [7.546, 4.807, 4.476], [3.793, 8.317, 4.809], [7.669, 2.916, 0.911], [1.57, 7.961, 8.847], [1.097, 8.526, 5.984], [8.912, 7.891, 4.765], [3.891, 0.808, 0.646], [5.725, 4.59, 2.236], [8.414, 8.451, 7.344], [4.789, 5.736, 4.623], [4.197, 2.247, 3.208], [6.686, 9.378, 4.49], [0.071, 3.663, 1.489], [6.201, 0.705, 2.352], [2.838, 7.089, 2.77], [6.032, 4.83, 9.945], [10.08, 5.822, 3.19], [6.634, 7.427, 10.199], [1.704, 1.689, 1.894], [0.791, 3.557, 7.141], [9.457, 5.679, 8.251], [2.751, 4.615, 2.627], [6.121, 5.155, 6.922], [2.937, 9.485, 7.524], [6.141, 2.691, 5.334], [3.547, 6.912, 7.162], [5.94, 7.939, 6.328], [9.607, 2.492, 9.148], [2.039, 1.507, 6.821], [3.804, 6.235, 0.332], [4.307, 8.679, 9.726], [6.446, 0.46, 9.981], [6.643, 2.849, 8.432], [9.764, 5.583, 5.595], [8.94, 0.915, 1.319], [0.175, 0.132, 8.09], [9.342, 7.883, 9.901], [4.45, 0.542, 5.566], [7.151, 6.844, 3.379], [0.999, 3.424, 4.35], [0.796, 9.313, 1.07]], "O": [[4.131, 4.326, 8.539], [3.436, 3.19, 5.523], [9.342, 10.25, 5.706], [1.885, 2.089, 9.422]], "Si": [[9.668, 4.631, 6.936], [2.723, 1.991, 0.46], [2.538, 7.558, 5.77], [1.266, 9.233, 7.591], [7.009, 3.997, 5.853], [7.035, 4.504, 0.943], [5.135, 7.601, 0.491], [10.164, 9.051, 4.871], [6.34, 1.199, 8.432], [6.836, 8.459, 2.945], [3.244, 5.804, 3.901], [7.161, 1.171, 1.062], [8.919, 7.208, 8.4], [9.966, 5.36, 1.566], [3.517, 0.644, 7.014], [9.569, 9.718, 1.854], [8.273, 2.515, 8.04], [7.545, 8.33, 5.726], [9.333, 2.502, 0.581], [4.377, 4.707, 10.135], [4.266, 3.652, 2.273], [4.778, 0.02, 9.783], [5.096, 6.425, 6.312], [6.212, 5.482, 3.637], [4.645, 2.196, 4.917], [0.675, 7.943, 0.02], [0.63, 5.201, 4.536], [0.816, 1.921, 8.159], [8.059, 7.392, 0.661], [3.794, 8.42, 3.086], [3.322, 8.139, 8.465], [5.151, 9.261, 5.356], [4.514, 0.792, 2.283], [1.278, 3.173, 2.662], [1.618, 10.277, 2.35], [2.524, 6.098, 1.471], [8.998, 10.08, 7.349], [8.666, 6.205, 4.242], [1.843, 2.92, 5.872], [5.823, 4.298, 8.346]], "Sr": [[7.966, 1.461, 4.179], [1.762, 5.352, 8.575]]}}, "structure_relaxed_by_dft": {"cubic_cell_side_angstrom": 10.323, "positions_angstrom": {"N": [[8.242, 8.646, 1.911], [4.707, 0.825, 8.245], [8.463, 3.468, 6.655], [3.227, 9.986, 2.817], [8.37, 5.655, 1.04], [5.245, 8.259, 2.156], [2.076, 6.0, 5.092], [0.979, 6.269, 0.724], [7.805, 0.891, 7.596], [0.216, 9.905, 3.395], [3.686, 3.427, 0.668], [7.558, 4.795, 4.471], [3.793, 8.314, 4.809], [7.675, 2.915, 0.911], [1.572, 7.962, 8.855], [1.094, 8.528, 5.985], [8.906, 7.889, 4.768], [3.9, 0.82, 0.642], [5.725, 4.589, 2.239], [8.405, 8.459, 7.345], [4.798, 5.732, 4.631], [4.192, 2.252, 3.212], [6.681, 9.38, 4.491], [0.072, 3.656, 1.487], [6.202, 0.714, 2.357], [2.845, 7.091, 2.767], [6.039, 4.832, 9.952], [10.081, 5.817, 3.184], [6.637, 7.429, 10.199], [1.705, 1.682, 1.887], [0.787, 3.561, 7.134], [9.447, 5.685, 8.246], [2.746, 4.625, 2.635], [6.136, 5.156, 6.926], [2.934, 9.49, 7.526], [6.138, 2.69, 5.331], [3.555, 6.921, 7.167], [5.943, 7.932, 6.324], [9.614, 2.494, 9.142], [2.048, 1.516, 6.825], [3.809, 6.245, 0.334], [4.304, 8.683, 9.736], [6.449, 0.466, 9.989], [6.646, 2.851, 8.429], [9.772, 5.585, 5.591], [8.948, 0.912, 1.314], [0.178, 0.138, 8.085], [9.338, 7.874, 9.908], [4.442, 0.542, 5.56], [7.156, 6.843, 3.378], [1.003, 3.417, 4.348], [0.801, 9.296, 1.077]], "O": [[4.136, 4.328, 8.538], [3.438, 3.202, 5.529], [9.327, 10.246, 5.715], [1.895, 2.099, 9.419]], "Si": [[9.665, 4.634, 6.933], [2.727, 1.998, 0.459], [2.538, 7.561, 5.774], [1.263, 9.234, 7.59], [7.008, 3.993, 5.85], [7.036, 4.503, 0.952], [5.137, 7.612, 0.493], [10.158, 9.05, 4.876], [6.344, 1.201, 8.437], [6.837, 8.461, 2.952], [3.252, 5.814, 3.908], [7.168, 1.175, 1.067], [8.89, 7.21, 8.406], [9.968, 5.354, 1.562], [3.519, 0.645, 7.013], [9.572, 9.716, 1.849], [8.276, 2.523, 8.035], [7.544, 8.335, 5.727], [9.339, 2.499, 0.577], [4.383, 4.716, 10.141], [4.26, 3.66, 2.284], [4.784, 0.02, 9.787], [5.098, 6.42, 6.316], [6.219, 5.478, 3.643], [4.638, 2.198, 4.922], [0.67, 7.936, 0.016], [0.635, 5.199, 4.532], [0.821, 1.928, 8.16], [8.06, 7.392, 0.671], [3.791, 8.429, 3.086], [3.323, 8.145, 8.467], [5.145, 9.261, 5.36], [4.514, 0.801, 2.283], [1.281, 3.164, 2.659], [1.619, 10.278, 2.353], [2.525, 6.095, 1.472], [8.997, 10.083, 7.365], [8.672, 6.203, 4.239], [1.844, 2.923, 5.873], [5.832, 4.301, 8.352]], "Sr": [[7.967, 1.478, 4.198], [1.776, 5.346, 8.567]]}}, "run_times": ["melt and quench on the learned potential PET-MAD-S 1.6 (with VASP's single points, to correct its pressure), 6 runs (98 atoms): 2,692 to 8,216 s each on 4 vCPUs (AMD EPYC, Intel Xeon).", "r²SCAN+rVV10 relaxation in VASP, 6 runs (98 atoms): 222 to 566 s each on 16 vCPUs (AMD EPYC, Intel Xeon).", "r²SCAN response to a field in VASP, 4 runs (98 atoms): 656 to 1,564 s each on 16 vCPUs (AMD EPYC).", "r²SCAN+rVV10 force constants in VASP, 4 runs (98 atoms): 311 to 652 s each on 16 vCPUs (AMD EPYC).", "r²SCAN+rVV10 elastic constants in VASP, 6 runs (98 atoms): 476 to 737 s each on 16 vCPUs (AMD EPYC, Intel Xeon).", "HSE06 levels in VASP, 4 runs (98 atoms): 78 to 197 s each on 16 vCPUs (AMD EPYC, Intel Xeon).", "r²SCAN optical spectrum in VASP, 4 runs (98 atoms): 295 to 395 s each on 16 vCPUs (AMD EPYC, Intel Xeon)."]}